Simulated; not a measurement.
{"formula": "RbFeScF6", "space_group": "C2", "property": "band gap", "method": {"name": "HSE06, without phonons or spin–orbit coupling", "program": "dft", "known_error": "In our tests on 44 magnetic insulators of 3d metals, HSE06 missed the measured gap, mostly an edge of absorption, by 0.7 eV on average, and was usually too wide."}, "notes": ["The least direct gap is taken within one spin.", "Excitations within a partly filled d shell can absorb light far below this gap.", "Coordinates of k are in the reciprocal axes of the conventional cell.", "The remaining notes are on the crystal's structure and ground state.", "r²SCAN+U can choose the wrong magnetic order, or give one to a crystal that really has none.", "With a U, an order of the d orbitals can distort a crystal far more than it really does."], "caution": "The crystal's structure or ground state is in some doubt; see the notes after the results.", "values": {"band_gap_eV": 4.13, "gap_type": "between opposite spins", "valence_top_at": "zone-boundary point k = (0, 1, 0)", "conduction_bottom_at": "Γ", "least_direct_gap_eV": 4.2, "least_direct_gap_at": "Γ", "sizes_of_the_largest_moments_within_atomic_spheres_μB": {"Fe": 3.5}}, "structure": {"cell": {"a": 5.506, "b": 9.675, "c": 5.957, "beta": 90.02}, "sites": [["Rb", "2a", 0, 0, 0], ["Fe", "2b", 0, 0.3344, 0.5], ["Sc", "2b", 0, 0.6669, 0.5], ["F", "4c", 0.1136, 0.5027, 0.3143], ["F", "4c", 0.181, 0.8029, 0.3078], ["F", "4c", 0.1903, 0.1868, 0.3188]], "relaxed_in": "r²SCAN+U (U = 2.5 eV on Fe)", "starting_structure": "a calculated one from the Alexandria database"}, "ground_state": {"method": "r²SCAN+U", "program": "dft", "energy_above_hull_meV_per_atom": 46, "band_gap_eV": 3.45, "magnetic_order": "ferromagnetic", "kind_of_order_is_decided_in_this_method": false}, "notes_on_the_results": {"notes": ["The valence top is in the minority spin, and the conduction bottom in the other.", "The remaining notes are on the crystal's structure and ground state.", "The crystal's relaxation began in space group P312 with 9 atoms in the primitive cell, and didn't keep that symmetry.", "The magnetic order is undecided, since the lowest states are too close to rank with confidence."]}, "run_times": {"this_property": ["HSE06 single point with band energies (9 atoms, 36 k-points, bands at 5 k-points, spin-polarised): 62 s on 16 vCPUs (Intel Xeon)."]}}